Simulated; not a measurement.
{"formula": "YSi2", "space_group": "C2/m", "property": "phonon spectrum", "method": {"name": "harmonic phonons by finite displacements in r²SCAN", "program": "The DFT code for the forces and phonopy 4.13 for the interpolation, with our own scripts for the force constants and sums", "known_error": "In our tests on crystals that r²SCAN makes metals without moments, the entropy at 298 K was typically 2% from the measured one and at worst 13% too low (13 crystals), the highest optical frequency at Γ, without any longitudinal shift, typically 4% and at worst 14% (14), and the zone's boundary wasn't tested."}, "notes": ["The force constants are from frozen waves at 12 distinct wavevectors, on a superlattice that is at least 12 Å across.", "The electrons are smeared by 0.15 eV, which weakens any anomaly that comes from the Fermi surface.", "The sums over the modes are given whether or not the crystal survives to each temperature, and leave out anharmonicity, thermal expansion and the electrons' part.", "The k-points can move a metal's low modes far: in our tests a denser mesh raised one by half in one metal, and made a large imaginary one real in another.", "An instability that the Fermi surface causes between the calculated wavevectors could be missed, as could a weak one to a uniform strain.", "The Debye temperature is that of a Debye spectrum with the same mean frequency, and can lie far from the usual one, which rests on the sound waves.", "The dispersion's lines are in the reciprocal axes of the conventional cell, and run from Γ up to the wave that doubles the primitive cell. A point with * is interpolated, which is least sure for the lowest branches, and can make a real mode imaginary.", "Wavevectors q are in the reciprocal axes of the conventional cell."], "structure": {"cell": {"a": 10.409, "b": 3.869, "c": 6.06, "beta": 103.2}, "sites": [["Y", "4i", 0.1741, 0, 0.2157], ["Si", "4i", 0.0976, 0, 0.6545], ["Si", "4i", 0.4466, 0, 0.1518]], "relaxed_in": "r²SCAN", "starting_structure": "a calculated one from the Alexandria database"}, "values": {"has_imaginary_modes": false, "highest_frequency_cm-1": 446, "optical_frequencies_at_gamma_cm-1": [128, 136, 152, 176, 186, 197, 213, 215, 271, 291, 345, 355, 407, 419, 430], "frequencies_at_zone_boundary_cm-1": {"q = (0, 0, 1/2)": [73, 91, 112, 120, 127, 136, 179, 190, 200, 214, 224, 268, 279, 342, 368, 414, 433, 437], "q = (1, 0, 0)": [93, 115, 118, 122, 149, 165, 167, 176, 181, 214, 216, 251, 294, 355, 362, 403, 422, 441], "q = (1/2, 1/2, 1/2)": [94, 124, 134, 146, 160, 161, 174, 186, 218, 225, 234, 255, 298, 352, 368, 406, 413, 441], "q = (1, 0, 1/2)": [120, 125, 128, 130, 153, 169, 170, 172, 179, 204, 213, 246, 280, 339, 360, 397, 431, 446], "q = (1/2, 1/2, 0)": [134, 139, 139, 145, 156, 167, 183, 184, 211, 228, 236, 247, 297, 343, 373, 399, 417, 444]}, "dispersion_cm-1": {"(ζ, 0, 0)": {"ζ = 0": [0, 0, 0, 128, 136, 152, 176, 186, 197, 213, 215, 271, 291, 345, 355, 407, 419, 430], "ζ = 1/4*": [32, 35, 56, 131, 135, 153, 174, 183, 197, 214, 217, 269, 292, 346, 357, 407, 419, 432], "ζ = 1/2*": [61, 67, 106, 128, 136, 157, 166, 179, 194, 216, 218, 264, 293, 350, 360, 405, 421, 437], "ζ = 3/4*": [84, 95, 119, 137, 147, 155, 160, 180, 185, 216, 217, 256, 294, 354, 362, 404, 422, 440], "ζ = 1": [93, 115, 118, 122, 149, 165, 167, 176, 181, 214, 216, 251, 294, 355, 362, 403, 422, 441]}, "(0, ζ, 0)": {"ζ = 0": [0, 0, 0, 128, 136, 152, 176, 186, 197, 213, 215, 271, 291, 345, 355, 407, 419, 430], "ζ = 1/4*": [76, 87, 121, 137, 142, 157, 187, 191, 198, 220, 235, 263, 281, 344, 357, 406, 428, 438], "ζ = 1/2*": [132, 139, 143, 150, 154, 159, 178, 186, 208, 227, 235, 249, 296, 343, 373, 397, 417, 442], "ζ = 3/4*": [108, 123, 129, 136, 154, 163, 181, 189, 204, 212, 229, 253, 286, 349, 357, 407, 425, 444], "ζ = 1": [93, 115, 118, 122, 149, 165, 167, 176, 181, 214, 216, 251, 294, 355, 362, 403, 422, 441]}, "(0, 0, ζ)": {"ζ = 0": [0, 0, 0, 128, 136, 152, 176, 186, 197, 213, 215, 271, 291, 345, 355, 407, 419, 430], "ζ = 1/8*": [26, 26, 41, 127, 137, 147, 177, 189, 198, 204, 226, 269, 289, 345, 357, 408, 421, 431], "ζ = 1/4*": [49, 52, 79, 125, 135, 140, 178, 194, 199, 201, 234, 265, 284, 344, 361, 410, 426, 434], "ζ = 3/8*": [66, 76, 110, 122, 123, 139, 179, 192, 200, 209, 231, 265, 281, 342, 366, 413, 431, 436], "ζ = 1/2": [73, 91, 112, 120, 127, 136, 179, 190, 200, 214, 224, 268, 279, 342, 368, 414, 433, 437]}}, "density_of_states": {"bin_width_cm-1": 25, "percent_of_modes": [0, 0, 1, 3, 7, 14, 10, 12, 8, 6, 5, 6, 0, 5, 6, 0, 8, 8]}, "mean_frequency_cm-1": 239, "mean_frequency_by_element_cm-1": {"Y": 150, "Si": 284}, "debye_temperature_of_the_mean_frequency_K": 459, "widest_gap_cm-1": 40, "branch_groups": [{"branches": 11, "range_cm-1": [0, 240], "kinetic_energy_percent": {"Y": 52, "Si": 48}}, {"branches": 2, "range_cm-1": [246, 299], "kinetic_energy_percent": {"Si": 89, "Y": 11}}, {"branches": 2, "range_cm-1": [339, 374], "kinetic_energy_percent": {"Si": 99}}, {"branches": 3, "range_cm-1": [397, 446], "kinetic_energy_percent": {"Si": 99}}], "zero_point_energy_meV_per_atom": 44.5, "vibrational_free_energy_meV_per_atom": {"50 K": 44, "100 K": 42, "200 K": 30, "298 K": 8, "600 K": -101, "1000 K": -303}, "vibrational_entropy_J_per_K_mol_atoms": {"50 K": 1.4, "100 K": 6.6, "200 K": 17.4, "298 K": 25.7, "600 K": 42.0, "1000 K": 54.4}, "isochoric_heat_capacity_J_per_K_mol_atoms": {"50 K": 3.9, "100 K": 11.5, "200 K": 19.3, "298 K": 22.0, "600 K": 24.1, "1000 K": 24.6}, "isochoric_specific_heat_at_298_K_J_per_g_K": 0.455, "mean_on_site_force_constant_N_per_m": {"Y": 128, "Si": 152}, "rms_displacement_along_one_axis_at_298_K_Å": {"Y": 0.072, "Si": 0.08}, "rms_displacement_along_one_axis_at_0_K_Å": {"Y": 0.037, "Si": 0.05}, "rms_displacement_by_axis_at_298_K_Å": {"Y": {"a": 0.065, "b": 0.074, "c": 0.076}, "Si": {"a": 0.079, "b": 0.077, "c": 0.081}}}, "ground_state": {"method": "r²SCAN", "program": "dft", "energy_above_hull_meV_per_atom": 56, "magnetic_order": "none"}, "notes_on_the_results": {"notes": ["The zone's boundary is listed only where a wave doubles the cell. The softest mode there has 64% of its kinetic energy on Y and 36% on Si, and moves the atoms mostly along b."]}, "run_times": {"this_property": ["r²SCAN single point (6 atoms, 864 k-points): 46 s on 4 vCPUs (Intel Xeon).", "r²SCAN single point, 91 runs: from 8 s (6 atoms, 864 k-points) to 3.5 min (36 atoms, 144 k-points) on 16 vCPUs, summing to 89 min.", "phonopy, phonon spectrum and thermal properties from given force constants (6 atoms): 1 s on 4 vCPUs (AMD EPYC).", "phonopy, phonon density of states from given force constants (6 atoms): 2 s on 4 vCPUs (AMD EPYC).", "phonopy, phonon dispersion from given force constants (6 atoms): 1 s on 4 vCPUs (AMD EPYC).", "Together these used 24 vCPU-hours."]}}